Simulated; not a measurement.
{"formula": "Tl2CaHgF6", "space_group": "P-1", "property": "spin–orbit splittings at the band edges", "method": {"name": "r²SCAN with spin–orbit coupling", "program": "dft", "known_error": "In our tests on 11 semiconductors with no atom heavier than tellurium, r²SCAN's split-off energies were typically 5% under the measured ones (in Carrier and Wei, arXiv:cond-mat/0403409), while its gaps are usually too narrow, and its spin splittings have had only one test against measurement (Sakano et al., arXiv:1205.3005)."}, "notes": ["The bands, and so the gap, were made self-consistent with spin–orbit coupling, with no atom moved.", "The crystal has an inversion, which with time reversal keeps every level twofold, so no band's spins are split.", "Coordinates of k are in the reciprocal axes of the conventional cell.", "The remaining notes are on the crystal's structure and ground state.", "Without spin–orbit coupling, the gap in r²SCAN of a halide of Tl or Pb is typically about 10% too narrow."], "structure": {"cell": {"a": 6.255, "b": 6.262, "c": 6.28, "alpha": 89.27, "beta": 60.55, "gamma": 60.12}, "sites": [["Tl", "2i", 0.4908, 0.2635, 0.7645], ["Ca", "1a", 0, 0, 0], ["Hg", "1g", 0, 0.5, 0.5], ["F", "2i", 0.0092, 0.2934, 0.1893], ["F", "2i", 0.0581, 0.1736, 0.6784], ["F", "2i", 0.4911, 0.7104, 0.8035]], "relaxed_in": "r²SCAN", "starting_structure": "a calculated one from the Alexandria database"}, "values": {"r²SCAN_gap_without_the_coupling_eV": 3.53, "r²SCAN_gap_with_the_coupling_eV": 3.45, "valence_top_at": "zone-boundary point k = (0, 0.5, −0.5)", "conduction_bottom_at": "zone-boundary point k = (0, 0.5, −0.5)", "valence_spin_splitting_meV": 0, "valence_spin_splitting_coefficient_α_eV_Å": 0, "conduction_spin_splitting_meV": 0, "conduction_spin_splitting_coefficient_α_eV_Å": 0}, "ground_state": {"method": "r²SCAN", "program": "dft", "energy_above_hull_meV_per_atom": 43, "magnetic_order": "none"}, "notes_on_the_results": {"notes": ["Without the coupling, neither edge is a threefold level that lies clear of the other bands, so no split-off energy is given.", "The remaining notes are on the crystal's structure and ground state.", "The crystal's relaxation began in space group P1 with 10 atoms in the primitive cell, and ended within 0.03 Å of the higher symmetry of space group P-1."]}, "run_times": {"this_property": ["r²SCAN+SOC single point with band energies (10 atoms, 48 k-points, with a search for the band edges over many further k-points): 28 s on 16 vCPUs (Intel Xeon)."]}}